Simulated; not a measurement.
{"series": "Films of ScNi (space group Pm-3m) with diffuse faces", "what_changes": "the face and the current's direction", "about": "These values are gathered from the members' own records, and the series may have further members that aren't given here. A pair of members is compared in the methods that have both. The methods disagree on it if two put it in opposite orders, each by more than any stated margin, and it's otherwise too close to tell if one is within that margin. Signs are counted likewise. A percentage is null where the mean size is within the margin. Agreement between methods doesn't show that they're right.", "quantities": [{"quantity": "the resistivity at 10 nm and 295 K, in µΩ cm", "methods_and_checks": ["Plane-wave PAW DFT, on perfect crystals, each at its functional's own 0 K lattice. Each film or square line is a flawless single crystal at 295 K, with the bulk's bands, and with walls that are assumed to scatter every electron diffusely. Grain boundaries, liners, surface states and confinement are left out, so the narrowest widths only show that model's limit. It's solved in the relaxation-time approximation, in which each state takes the transport time of the nearest patch of the Fermi surface in the bulk's full Boltzmann solution for scattering by phonons. A mean is over 192 evenly spread orientations, as for long grains in series. This model passed its lab check on elemental metals' films. With diffuse faces the main method differed from 16 measured rises in resistivity of thin single-crystal films, of 6 elemental metals and nearly all from one laboratory, by 39% on average (12 too low), where our limit for passing is 50%, and gave about half of the one magnet's. It differed from 12 less certain values by a factor of 1.5 on average. An earlier study of this model missed a stricter limit on more films. Lines are unchecked. No compound has a firm check. The indices count a conventional cell whose a, b and c are 3.15, 3.15 and 3.15 Å."], "members": [{"member": "(001), with the current along [100]", "r²SCAN": 10.3, "PBEsol": 10.3, "RPBE": 10.5}, {"member": "(001), with the current at right angles to [100]", "r²SCAN": 10.3, "PBEsol": 10.3, "RPBE": 10.5}, {"member": "(110), with the current along [001]", "r²SCAN": 10.6, "PBEsol": 10.6, "RPBE": 10.9}, {"member": "(110), with the current at right angles to [001]", "r²SCAN": 13.4, "PBEsol": 13.0, "RPBE": 13.7}, {"member": "(111), with the current along [10-1]", "r²SCAN": 12.6, "PBEsol": 12.3, "RPBE": 12.9}, {"member": "(111), with the current at right angles to [10-1]", "r²SCAN": 12.6, "PBEsol": 12.3, "RPBE": 12.9}], "agreement": {"margin": 0.1, "all methods": {"on_each_member's_sign": {"agree": 6, "disagree": 0}, "on_each_pair's_order": {"agree": 13, "disagree": 0, "too_close_to_tell": 2}}, "PBEsol against r²SCAN": {"on_each_member's_sign": {"agree": 6, "disagree": 0}, "on_each_pair's_order": {"agree": 13, "disagree": 0, "too_close_to_tell": 2}, "mean_difference": -0.167, "mean_absolute_difference_as_percent_of_the_mean_size": 1.4, "mean_absolute_difference_in_changes_between_members_as_percent_of_their_mean_size": 13.1}, "RPBE against r²SCAN": {"on_each_member's_sign": {"agree": 6, "disagree": 0}, "on_each_pair's_order": {"agree": 13, "disagree": 0, "too_close_to_tell": 2}, "mean_difference": 0.267, "mean_absolute_difference_as_percent_of_the_mean_size": 2.3, "mean_absolute_difference_in_changes_between_members_as_percent_of_their_mean_size": 3.3}}}]}